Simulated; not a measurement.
{"formula": "LaPt2", "space_group": "Fd-3m", "property": "relaxed structure and ground state", "method": {"name": "rev-vdW-DF2", "program": "VASP 6.6.1", "in_general": "The crystal is relaxed with density functional theory in VASP, a plane-wave PAW code, using rev-vdW-DF2, a nonlocal van der Waals functional, with spin. DFT starts from a learned potential's guess (PET-MAD or PET-OMat) where that lies near the starting structure, and from the starting structure too where the guess goes far. A few collinear magnetic orders are tried wherever a moment survives, and the relaxation keeps the starting symmetry unless such an order lowers it. All this is at 0 K, for perfectly ordered crystals, without zero-point energy, spin–orbit coupling or a Hubbard U. VASP gives the energies, forces and stresses, and our own optimiser moves the atoms and the cell, with the stress corrected for the finite cutoff."}, "values": {"volume_Å3_per_atom": 19.86, "density_g_per_cm3": 14.75, "formation_energy_eV_per_atom": -1.1, "band_gap_eV": 0.0, "magnetic_order": "none"}, "structure": {"origin_choice": 2, "cell": {"a": 7.811}, "sites": [["La", "8a", 0.125, 0.125, 0.125], ["Pt", "16d", 0.5, 0.5, 0.5]], "relaxed_in": "rev-vdW-DF2", "starting_structure": "a measured one from the Crystallography Open Database", "before_relaxation": {"space_group": "Fd-3m", "origin_choice": 2, "cell": {"a": 7.781}, "sites": [["La", "8a", 0.125, 0.125, 0.125], ["Pt", "16d", 0.5, 0.5, 0.5]]}}, "measured": ["Measured at an unlisted temperature: a = 7.781 Å (Erdmann and Keller, Journal of Solid State Chemistry 7, 40, 1973; COD 1523578). The relaxed volume is 1.2% larger."], "notes_on_the_results": {"notes": ["Relaxed LaPt₂: space group Fd-3m, 6 atoms in the primitive cell, 19.86 Å³ per atom, 14.75 g/cm³", "Neighbours: La has 12 Pt at 3.24 Å and 4 La at 3.38 Å. Pt has 6 Pt at 2.76 Å and 6 La at 3.24 Å [icosahedron].", "Formation energy: −1.100 eV per atom, from double hcp La (space group P6_3/mmc) and fcc Pt (space group Fm-3m).", "Magnetism: no moments. No lower state came from starting with parallel spins.", "Band gap (rev-vdW-DF2): none, so it is a metal. The density of states at the Fermi level, averaged over about 0.1 eV, is 0.32 per eV per atom."]}, "run_times": {"this_calculation": ["VASP, rev-vdW-DF2 single point, 4 runs (6 atoms): from 26 s (6×6×6 k-mesh, light settings) to 63 s (6×6×6 k-mesh, spin-polarised, light settings) on 16 vCPUs (AMD EPYC), summing to 2.8 min.", "The learned potential PET-OMat, finite-difference Hessian to precondition DFT's relaxation (6 atoms): 8 s on 4 vCPUs (AMD EPYC).", "VASP, rev-vdW-DF2 relaxation (6 atoms, 6×6×6 k-mesh, 3 steps): 99 s on 16 vCPUs (AMD EPYC).", "VASP, rev-vdW-DF2 single point with band energies (6 atoms, 7×7×7 k-mesh, bands at 45 k-points): 90 s on 16 vCPUs (AMD EPYC).", "Together these used 95 vCPU-minutes."]}}